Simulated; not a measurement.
{"formula": "AlWO4", "space_group": "C2/m", "property": "electronic permittivity and Born charges", "method": {"name": "HSE06 perturbation theory, with the ions held, on the structure from r²SCAN+U (U = 3 eV on W)", "program": "dft", "known_error": "In our tests of HSE06 on 19 crystals without moments, the electronic permittivity was typically 2% from the measured one, and at worst 35% too low."}, "notes": ["The indices and the reflectance, at normal incidence, hold well below the gap and above the vibrations, and the polarisability is by Clausius and Mossotti's relation. A single permittivity is a mean over directions, and the single index and the reflectance follow from the mean electronic permittivity. The principal indices are listed lowest first, and the birefringence is their spread.", "Tensors have x along a and y in the plane of a and b, and a Born tensor is that of the atom at its site's listed position, with a row for each direction of the field. An element's sites are numbered in the structure's order.", "The structure's stability wasn't tested in HSE06.", "The values leave out spin–orbit coupling.", "The remaining notes are on the crystal's structure and ground state.", "In our tests on oxides, the gap in r²SCAN with a U missed measured ones by 0.5 eV on average, and was about as often too wide as too narrow."], "caution": "The crystal's structure or ground state is in some doubt; see the notes after the results.", "values": {"electronic_permittivity": 4.95, "refractive_index": 2.23, "principal_refractive_indices": [1.949, 2.16, 2.527], "birefringence": 0.578, "reflectance_below_the_gap": 0.144, "electronic_polarisability_Å3_per_formula_unit": 8.07, "electronic_permittivity_tensor": [[4.21, 0, 0.43], [0, 6.39, 0], [0.43, 0, 4.26]], "born_charges_e": [{"site": "Al", "mean": 3.89, "tensor": [[4.29, 0, 0.28], [0, 3.07, 0], [0.3, 0, 4.31]]}, {"site": "W", "mean": 5.36, "tensor": [[4.89, 0, 1.56], [0, 6.18, 0], [1.59, 0, 5.02]]}, {"site": "O1", "mean": -2.66, "tensor": [[-1.83, 0, 0.51], [0, -4.35, 0], [0.5, 0, -1.82]]}, {"site": "O2", "mean": -1.55, "tensor": [[-1.89, 0, 0.57], [0, -0.96, 0], [0.56, 0, -1.81]]}, {"site": "O3", "mean": -2.52, "tensor": [[-2.73, 0.13, -1.46], [0.2, -1.97, 0.28], [-1.47, 0.08, -2.85]]}]}, "structure": {"cell": {"a": 9.114, "b": 5.726, "c": 4.562, "beta": 92.34}, "sites": [["Al", "4i", 0.2393, 0, 0.5108], ["W", "4g", 0, 0.2721, 0], ["O", "4i", 0.0973, 0, 0.8007], ["O", "4i", 0.385, 0, 0.2221], ["O", "8j", 0.1506, 0.2544, 0.3027]], "relaxed_in": "r²SCAN+U (U = 3 eV on W)", "starting_structure": "a measured one from the Crystallography Open Database"}, "ground_state": {"method": "r²SCAN+U", "program": "dft", "energy_above_hull_meV_per_atom": 0, "magnetic_order": "none"}, "notes_on_the_results": {"notes": ["The remaining notes are on the crystal's structure and ground state.", "Two compounds that might be among its lowest competing phases, W₈O₂₁ (from the Materials Project, space group Pbam, with 116 atoms in its primitive cell) and W₂₅O₇₃ (from the Materials Project, space group P2/c, with 196 atoms in its primitive cell), went uncalculated, so the energy above the hull may be too low."]}, "run_times": {"this_property": ["HSE06 single point (12 atoms, 32 k-points): 13 s on 16 vCPUs (AMD EPYC).", "HSE06 DFPT permittivity and Born charges with their ground state (12 atoms, 32 k-points): 2.9 min on 16 vCPUs (AMD EPYC).", "Together these used 50 vCPU-minutes."]}}